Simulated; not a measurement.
{"formula": "Pa", "space_group": "I4/mmm", "property": "optical response and colour of a metal", "method": {"name": "r²SCAN", "program": "dft", "known_error": "In our tests on 21 metals, its reflectance near 633 nm missed the measured one by 4 percentage points in the median, but by 19 to 28 in copper, TiN and AuAl₂, and in an earlier test by 38 in VN."}, "notes": ["The spectrum is that of independent particles, without local fields or spin–orbit coupling. The free electrons' damping isn't calculated, but taken as 0.1 eV. The transitions between bands are smeared by 0.1 eV, and their lifetimes, which would smooth peaks and dips, are left out.", "A reflectance is a flat surface's at normal incidence, and the colour is that of its mirror reflection in daylight. They and ε are means over polarisations. The film is free-standing and has that mean ε, and the sunlight is AM1.5G. The sphere is far smaller than the wavelength, and a value for a range is a mean over photon energy.", "Correlation, which makes the electrons of a narrow f band heavier, is left out, so the real plasma energies are probably lower. r²SCAN misplaces the f levels of Pa, so the transitions from or to them are unreliable.", "The lowest plasmon is taken as the first energy at which ε₁ rises through zero with an ε₂ under 2, or under 5 if that zero is sharp. The strongest peak of energy loss can lie far higher. Over 8 eV ε₁ often grazes zero, so the plasmon can be many eV wide, and another zero could have counted. Its energy hasn't been tested against measurement.", "The remaining notes are on the crystal's structure and ground state.", "DFT can miss strong correlation in the 5f bands of protactinium, so the real states at the Fermi level may be quite different."], "values": {"unscreened_plasma_energy_of_free_electrons_eV": 8.71, "least_unscreened_plasma_energy_over_polarisations_eV": 8.38, "polarisation_of_plasmon_and_onset": "along c", "lowest_plasmon_eV": 14.44, "interband_onset_eV": null, "reflectance_percent": {"450 nm": 64, "550 nm": 74, "633 nm": 76, "650 nm": 77}, "permittivity_at_633_nm": {"ε1": -24, "ε2": 29}, "interband_ε2": {"0.5 eV": 95, "0.75 eV": 65, "1 eV": 76, "1.25 eV": 61, "1.5 eV": 47, "2 eV": 27, "3 eV": 21, "5 eV": 12}, "plasmonic_quality_−ε1/ε2_at_633_nm": 0.83, "colour_CIELAB": {"L*": 89, "a*": 0, "b*": 7, "C*": 7}, "sunlight_absorbed_by_an_opaque_piece_percent": 23, "daylight_through_a_10_nm_film_percent": 13, "width_of_hyperbolic_range_eV": 0.0, "absorption_of_a_small_sphere_in_water_um2_per_um3": {"400 to 700 nm": 9.6, "700 to 1350 nm": 1.8}, "mean_interband_ε2_from_800_to_2500_nm": 66}, "structure": {"cell": {"a": 3.927, "c": 3.175}, "sites": [["Pa", "2a", 0, 0, 0]], "relaxed_in": "r²SCAN", "starting_structure": "a measured one from the Crystallography Open Database"}, "ground_state": {"method": "r²SCAN", "program": "dft", "energy_above_hull_meV_per_atom": 0, "magnetic_order": "none"}, "notes_on_the_results": {"notes": ["The free electrons' plasma energy is 8.71 eV (8.4 across c and 9.3 along c). The plasmon is given for light polarised along c, where the crystal conducts best. With the transitions between bands, the lowest plasmon lies at 14.44 eV, where that polarisation's ε₁ rises through zero and ε₂, with the free electrons' part, is 0.44.", "Up to 8 eV, the mean ε₂ of the transitions between bands has a local peak of 7.9 at 6.7 eV. For light polarised along c, the ε₂ of the transitions between bands is already over 1 at 0.3 eV, the lowest energy that is looked at, so no onset is given. A clear window, in which it stays under 1 just above the plasmon, is looked for only where the plasmon lies under 5 eV.", "At 633 nm, depending on the polarisation, it reflects 78% across c and 73% along c, a contrast of 5 points.", "The absorption of a small sphere of it in water has no strong, clear peak between 0.5 and 5 eV, but rises to 33 μm² per μm³ by 5 eV. The sphere's plasmon needs ε₁ near −3.5 and a small ε₂."]}, "run_times": {"this_property": ["r²SCAN single point with independent-particle optics (1 atom, 14×14×14 k-mesh, 20 empty bands): 93 s on 4 vCPUs (AMD EPYC)."]}}